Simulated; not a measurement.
{"formula": "Ti3NbS8", "space_group": "R-3m", "property": "one free layer's structure and bands, and the energy to peel it off the crystal", "method": {"name": "r²SCAN+rVV10", "program": "dft", "known_error": "In our tests its exfoliation energies lay within the wide scatter of measurements for three crystals and 35% under the one measurement for a fourth, and of gapless layers only graphene has been compared, whose work function it put 0.3 eV too low."}, "notes": ["The layer's values leave out spin–orbit coupling.", "The shortest contact between the crystal's layers is S–S.", "The layer was relaxed with about 14 Å of vacuum between its images, keeping its symmetry, and wasn't tested for distortions or unstable vibrations. Its cell is converged to about 0.3% by its stress, with any steps made between relaxations in fixed cells.", "The space group and the ground state are the bulk crystal's, as are the sizes of the errors in the later notes, though their warnings about the method hold for the layer too."], "caution": "Some of these results are doubtful; see the notes after them.", "values": {"exfoliation_energy_meV_per_Å2": 20.1, "exfoliation_energy_meV_per_atom": 67, "exfoliation_energy_from_a_better_stacking_meV_per_Å2": 22.8, "layer_band_gap_eV": 0.0, "layer_states_at_fermi_level_per_eV_per_atom": 0.46, "layer_work_function_eV": 5.71, "layer_magnetic_order": "none", "layer_thickness_between_outermost_nuclei_Å": 2.89, "layer_strain_when_freed_percent": 0.0, "layer_spacing_in_the_crystal_Å": 5.95, "shortest_contact_between_layers_Å": 3.61}, "structure": {"free_layer": {"layer_group_in_its_standard_setting": "p-3m1", "cell": {"a": 6.799, "b": 6.799, "gamma": 120.0}, "columns": ["element", "x", "y", "height_Å"], "atoms": [["Ti", 0.0, 0.5, 0.0], ["Ti", 0.5, 0.0, 0.0], ["Ti", 0.5, 0.5, 0.0], ["Nb", 0.0, 0.0, 0.0], ["S", 0.3371, 0.1685, -1.447], ["S", 0.8315, 0.1685, -1.447], ["S", 0.8315, 0.6629, -1.447], ["S", 0.3333, 0.6667, -1.415], ["S", 0.6667, 0.3333, 1.415], ["S", 0.1685, 0.3371, 1.447], ["S", 0.1685, 0.8315, 1.447], ["S", 0.6629, 0.8315, 1.447]], "relaxed_in": "r²SCAN+rVV10"}, "bulk_crystal": {"cell": {"a": 6.799, "c": 17.836}, "sites": [["Ti", "9d", 0.5, 0, 0.5], ["Nb", "3b", 0, 0, 0.5], ["S", "6c", 0, 0, 0.246], ["S", "18h", 0.1648, 0.8352, 0.0855]], "relaxed_in": "r²SCAN+rVV10", "starting_structure": "a calculated one from the Alexandria database"}}, "ground_state": {"method": "r²SCAN+rVV10", "program": "dft", "energy_above_hull_meV_per_atom": 22, "magnetic_order": "none"}, "notes_on_the_results": {"notes": ["By an estimate from runs of rigid layers, the crystal would gain 2.7 meV/Å² by sliding its layers to another stacking.", "The remaining notes are on the crystal's structure and ground state.", "The crystal's relaxation began in space group C2/m with 12 atoms in the primitive cell, and ended within 0.03 Å of the higher symmetry of space group R-3m."]}, "run_times": {"this_property": ["r²SCAN+rVV10 single point, 11 runs (12 atoms): from 9 s (64 k-points, cell with vacuum) to 25 s (704 k-points) on 16 vCPUs (AMD EPYC), summing to 3.6 min.", "r²SCAN+rVV10 single point (12 atoms, 64 k-points, cell with vacuum): 13 s on 4 vCPUs (AMD EPYC).", "r²SCAN+rVV10 relaxation in a fixed cell, 2 runs (12 atoms, 64 k-points, cell with vacuum): 5 s (2 steps) and 9 s (4 steps) on 16 vCPUs (AMD EPYC).", "r²SCAN+rVV10 single point with band energies (12 atoms, 64 k-points, bands at 57 k-points, cell with vacuum): 10 s on 16 vCPUs (AMD EPYC).", "Together these used 64 vCPU-minutes."]}}